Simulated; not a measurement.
{"formula": "Sr2MnInS5", "space_group": "Cmc2_1", "property": "Bader charges", "method": {"name": "r²SCAN, with Bader's analysis of the density", "program": "our DFT code", "known_error": "In our tests on over 100 crystals, our DFT code's and VASP's mean charges of an element differed by 0.01 e in the median, and by about 0.3 e at most, in perchlorates, where our DFT code's match a calculation with all the electrons."}, "notes": ["Sites are numbered by element in the order of the structure's list, and are given only where an element's atoms differ by 0.05 e or more.", "A Bader charge is not an oxidation state: in a salt it's usually smaller, and in an alloy it also counts how the atoms share the space.", "Our own script averages the atoms' charges, and gives any maximum of the density on a bond between two like atoms of a non-metal or metalloid to those atoms.", "Electrons between the atoms, as in an electride, count as an atom's unless the density has a maximum there.", "The remaining notes are on the crystal's structure and ground state.", "r²SCAN can give a metal moments that are too large, or that the real one lacks, and can choose the wrong order."], "caution": "The crystal's structure or ground state is in some doubt; see the notes after the results.", "values": {"mean_charges_e": {"Sr": 1.55, "Mn": 1.32, "In": 1.33, "S": -1.15}, "charges_of_unlike_sites_e": {"S1": -1.05, "S2": -1.13, "S3": -0.99, "S4": -1.36, "S5": -1.21}, "mean_basin_volumes_Å3": {"Sr": 19.0, "Mn": 11.5, "In": 17.6, "S": 29.4}}, "structure": {"cell": {"a": 3.874, "b": 17.686, "c": 12.498}, "sites": [["Sr", "4a", 0, 0.1023, 0], ["Sr", "4a", 0, 0.1298, 0.3513], ["Mn", "4a", 0, 0.2302, 0.624], ["In", "4a", 0, 0.4373, 0.206], ["S", "4a", 0, 0.0583, 0.5876], ["S", "4a", 0, 0.2719, 0.9975], ["S", "4a", 0, 0.2954, 0.2445], ["S", "4a", 0, 0.3658, 0.6676], ["S", "4a", 0, 0.4949, 0.3796]], "relaxed_in": "r²SCAN", "starting_structure": "a calculated one from the Alexandria database"}, "ground_state": {"method": "r²SCAN", "program": "our DFT code", "energy_above_hull_meV_per_atom": 77, "magnetic_order": "antiferromagnetic", "kind_of_order_is_decided_in_this_method": false}, "notes_on_the_results": {"notes": ["The remaining notes are on the crystal's structure and ground state.", "The magnetic order is undecided, since the lowest states are too close to rank with confidence.", "In its magnetic order, a distortion shifts atoms by up to 0.04 Å, which is averaged out in the structure that is given.", "The ground state's bands, in r²SCAN, touch or overlap only slightly, and that functional can close a real gap."]}, "run_times": {"this_property": ["Our DFT code, r²SCAN single point with Bader charges (36 atoms, 120 k-points, spin-polarised): 2.9 min on 16 vCPUs (AMD EPYC)."]}}